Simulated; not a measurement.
{"formula": "SrMn3O6", "space_group": "Cc", "property": "spontaneous polarisation and its reversal", "method": {"name": "r²SCAN+U (U = 1.7 eV on Mn), by the Berry phase along a path from a relaxed non-polar structure, at 0 K", "program": "The DFT code, with our own scripts for that structure, the path, the branch and the barrier", "known_error": "In our tests on 22 ferroelectric phases, the polarisation at 0 K was typically 28% from the one measured at finite temperature and usually too high, by half or more in all five with barriers under 5 meV per atom. At worst it was 6.6 times the measured one in SrBi₂Ta₂O₉ and 3.5 times in Sn₂P₂S₆, or 1.9 and 2.3 times other published values, which we took up only after seeing those misses. No measurement tests the barrier or the field."}, "notes": ["The polarisation is the change from the reference, a non-polar structure halfway to the reversed crystal, on the one branch that the Berry phase follows over 11 points of a path from there to the crystal, which are interpolated and not relaxed. It is the charge that this route carries, and one that moves other atoms, or turns whole molecules, can give another size or the opposite sign.", "The components add as vectors along the cell's oblique axes, and so aren't projections.", "References were sought only in the crystal's primitive cell. An antipolar order that needs a larger cell wasn't tried, and could lie far lower, even below the crystal.", "The remaining notes are on the crystal's structure and ground state.", "In our tests on oxides, the gap in r²SCAN with a U missed measured ones by 0.5 eV on average, and was about as often too wide as too narrow.", "r²SCAN+U can choose the wrong magnetic order, or give one to a crystal that really has none.", "With a U, an order of the d orbitals can distort a crystal far more than it really does."], "caution": "Some of these results are doubtful; see the notes after them.", "structure": {"cell": {"a": 7.335, "b": 13.495, "c": 4.934, "beta": 92.43}, "sites": [["Sr", "4a", 0, 0.2165, 0], ["Mn", "4a", 0.0076, 0.4098, 0.5474], ["Mn", "4a", 0.1869, 0.0574, 0.4195], ["Mn", "4a", 0.3255, 0.437, 0.9597], ["O", "4a", 0.0196, 0.1535, 0.5234], ["O", "4a", 0.0278, 0.0345, 0.1028], ["O", "4a", 0.189, 0.343, 0.7619], ["O", "4a", 0.1885, 0.4543, 0.3089], ["O", "4a", 0.3194, 0.1531, 0.2428], ["O", "4a", 0.3318, 0.0445, 0.7536]], "relaxed_in": "r²SCAN+U (U = 1.7 eV on Mn)", "starting_structure": "a calculated one from the Alexandria database"}, "values": {"spontaneous_polarisation_μC_per_cm2": 50.6, "switching_barrier_upper_bound_meV_per_atom": 49.2, "polar_well_depth_upper_bound_meV_per_atom": null, "ideal_switching_field_upper_bound_MV_per_cm": null, "its_components_along_the_axes_μC_per_cm2": {"a": 9.0, "c": -49.4}, "quanta_between_branches_μC_per_cm2": {"a": 48.2, "c": 32.4}, "shifts_along_the_polarisation_Å": {"Sr": 0.67, "Mn1": 0.73, "Mn2": -0.25, "Mn3": 0.31, "O1": -0.08, "O2": -0.13, "O3": 0.52, "O4": 0.29, "O5": -0.12, "O6": -0.48}, "reference_band_gap_eV": 1.16, "reference_energy_above_the_crystal_meV_per_atom": null, "reference_structure": {"space_group": "C2/c", "cell": {"a": 7.45, "b": 12.735, "c": 5.218, "beta": 90.71}, "sites": [["Sr", "4c", 0.25, 0.25, 0], ["Mn", "4e", 0, 0.0525, 0.25], ["Mn", "8f", 0.1554, 0.4349, 0.5881], ["O", "4e", 0, 0.4571, 0.25], ["O", "4e", 0, 0.6597, 0.25], ["O", "8f", 0.1449, 0.155, 0.3961], ["O", "8f", 0.1569, 0.043, 0.9585]]}}, "ground_state": {"method": "r²SCAN+U", "program": "dft", "energy_above_hull_meV_per_atom": 77, "magnetic_order": "ferromagnetic", "kind_of_order_is_decided_in_this_method": false}, "notes_on_the_results": {"notes": ["Those differ slightly, which adds to the error of any difference between the runs, and can by itself fail a check.", "Relaxed with its symmetry held, the reference came out 41.0 meV per atom above the crystal. It is given with its own axes, origin and order of sites.", "The shifts of the crystal's sites run from the reference to the crystal, and are measured from the mean of the O atoms. The largest shift in any direction is 0.91 Å, of Sr.", "The path has a hump, 54% of the way from the crystal to the reference. It may be far smaller or absent on a better path, and another route could be easier. Without the hump, the barrier would be the reference's own height.", "The ideal field, which is too unsure to be given as a value, came out as at most 34.1 MV/cm, from the path's steepest slope of the energy against the polarisation, with the whole crystal turning over at once. Real crystals switch at far lower fields, by moving the walls between domains, if they don't break down first.", "The path has a gap at every point that was calculated.", "With a U this crystal's electrons have several states, which weren't searched again in the reference. That could therefore lie lower, so its energy, the well's depth and the field aren't given as values. Where a reference slides back into the crystal, it is relaxed again from a symmetric filling of the orbitals, which can leave it tens of meV per atom too high.", "The remaining notes are on the crystal's structure and ground state.", "The crystal's relaxation began in space group Cmc2_1 with 20 atoms in the primitive cell, and didn't keep that symmetry.", "The gap depends on the magnetic order: on the k-points of the final runs in r²SCAN+U, an order with opposed spins at +4.4 meV per Mn has a gap about 0.4 eV wider than the given order's."]}, "run_times": {"this_property": ["r²SCAN+U relaxation, 2 runs (20 atoms, spin-polarised): 13 s (36 k-points, 2 steps) and 35 s (45 k-points, 9 steps) on 16 vCPUs (AMD EPYC).", "r²SCAN+U single point (20 atoms, 160 k-points, spin-polarised): 36 s on 16 vCPUs (AMD EPYC).", "r²SCAN+U single point with band energies, 3 runs (20 atoms, 160 k-points, spin-polarised): from 51 s (bands at 52 k-points) to 68 s (bands at 101 k-points) on 16 vCPUs (AMD EPYC), summing to 2.9 min.", "r²SCAN+U single point with Berry-phase polarisation, 9 runs (20 atoms, 96 k-points, spin-polarised): 2.0 to 2.8 min each on 16 vCPUs (AMD EPYC), summing to 20 min.", "r²SCAN+U single point with Berry-phase polarisation, 5 runs (20 atoms, 96 k-points, spin-polarised): 22 to 25 s each on 16 vCPUs (AMD EPYC), summing to 1.9 min.", "Together these used 7.1 vCPU-hours."]}}